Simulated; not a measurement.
{"formula": "Ni3Zn", "space_group": "Pm-3m", "property": "orbital make-up of the electronic states", "method": {"name": "r²SCAN, with Löwdin's projections of the states", "program": "our DFT code", "known_error": "In our tests on 61 crystals, our DFT code and VASP agreed within 0.05 eV on a centre and 1 point on a share nine times in ten, but another choice of orbitals often changes a share by 10 to 60% of itself, and typically moves a centre by 0.1 eV, or by 0.3 for an early metal's d and 0.7 for a metal's p."}, "notes": ["Our DFT code projects the states on free atoms' orbitals, made orthogonal by Löwdin's method, and our own script averages over energy, so counts and shares are approximate.", "A shell's centre is the mean energy of the middle 80% of its filled states, over all its element's atoms, and its marks are the means around their 10% and 90% points. Its count includes its share of the bonds, so a formally empty shell has one too.", "In our tests against measurement (in arXiv:1505.05245 and arXiv:2007.11150), r²SCAN put the d states of Zn and Cd 1.6 to 3.2 eV too high.", "Energies are from the Fermi level, and states are counted down to −12 eV, or −17 for Zn 3d. A shell may have gaps between its marks, so its centre is a mean and needn't be a level. Weight in a distant band can pull a mark far out, and the centre too.", "Densities of states are of both spins, and are converged to about 5%, except beside narrow peaks and in dips. Those at the Fermi level are averaged over about 0.1 eV, so beside a steep edge they take in its tail.", "The rest of the states lies in shells that aren't named, such as most elements' outer s, or in no orbital, as between the atoms. Most metals' empty p shells aren't projected on, so their neighbours' counts and shares take in part of that weight.", "The remaining notes are on the crystal's structure and ground state.", "r²SCAN can give a metal moments that are too large, or that the real one lacks, and can choose the wrong order."], "values": {"filled_shells": {"Ni 3d": {"electrons_per_atom": 8.9, "centre_eV": -1.88, "lower_mark_eV": -3.6, "upper_mark_eV": -0.6}, "Zn 3d": {"electrons_per_atom": 10.0, "centre_eV": -7.27, "lower_mark_eV": -7.5, "upper_mark_eV": -6.5}}, "states_at_the_fermi_level_per_eV_per_atom": 0.62, "mean_states_per_eV_per_atom_in_ranges_from_the_fermi_level": {"−1.5 to 0 eV": 2.04, "−0.3 to 0 eV": 0.77, "0 to 0.3 eV": 0.65, "0 to 1.5 eV": 0.45}, "shares_at_the_fermi_level_percent": {"Ni 3d": 78, "Zn 3d": 1, "the rest": 21}, "states_at_the_fermi_level_per_eV_per_atom_of_its_element": {"Ni 3d": 0.65, "Zn 3d": 0.02}}, "structure": {"cell": {"a": 3.532}, "sites": [["Ni", "3c", 0, 0.5, 0.5], ["Zn", "1a", 0, 0, 0]], "relaxed_in": "r²SCAN", "starting_structure": "a calculated one from the Open Quantum Materials Database"}, "ground_state": {"method": "r²SCAN", "program": "our DFT code", "energy_above_hull_meV_per_atom": 22, "magnetic_order": "ferromagnetic"}, "notes_on_the_results": {"notes": ["Within 1.5 eV of the Fermi level the density of states, per eV and atom and averaged over about 0.1 eV, is highest (2.97) at −1.30 eV. It stays above half of that from −1.73 to −0.38 eV, which reaches beyond those 1.5 eV. Within 1.5 eV of the Fermi level it is lowest (0.24) at +1.35 eV."]}, "run_times": {"this_property": ["Our DFT code, r²SCAN single point with density of states (4 atoms, 10×10×10 k-mesh, 19×19×19 k-mesh for the density of states, spin-polarised): 27 s on 4 vCPUs (Intel Xeon)."]}}